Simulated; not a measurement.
{"formula": "TiBrCl", "space_group": "Pmn2_1", "property": "magnetic ground state among collinear orders", "method": {"name": "r²SCAN+U+rVV10 (U = 1.4 eV on Ti)", "program": "dft", "known_error": "On oxides and halides with a U in our tests, it told rightly whether a magnet has a net moment or is an antiferromagnet in 158 of 184, missed measured ordered moments by 0.3 μB on average, and gave an order to 10 of 11 that really have none. Its competing phases and elements may have used any of our builds. Put on one zero, their energies agreed within 0.13 meV per atom in nine of ten, but about one magnetic run in fifty ended in another state."}, "notes": ["The moments are spins alone, and a site's is that within a sphere whose radius is about 0.4 of its atom's shortest bond.", "A label such as Ti1 counts that element's sites, in the structure's order.", "In our tests on five chlorides and bromides, the gap in r²SCAN with a U was up to 1.5 eV too narrow."], "caution": "Some of these results are doubtful; see the notes after them.", "values": {"magnetic_order": "antiferromagnetic", "kind_of_order_is_decided_in_this_method": true, "net_moment_μB_per_formula_unit": 0.0, "site_moments_μB": {"Ti1": [1.55, -1.55], "Ti2": [1.55, -1.55]}, "list_of_orders": [{"order": "spins opposed in half of the Ti1–Ti2 pairs at 3.77 Å, none at 6.44 Å, none at 6.52 Å and all of the Ti1–Ti1 pairs at 6.62 Å", "energy_meV_per_magnetic_atom": -19.9}, {"order": "spins opposed in half of the Ti1–Ti2 pairs at 3.77 Å, all at 6.44 Å, none at 6.52 Å and all of the Ti1–Ti1 pairs at 6.62 Å", "energy_meV_per_magnetic_atom": -19.9}, {"order": "the ground state's order (spins opposed in half of the Ti1–Ti2 pairs at 3.77 Å, none at 6.44 Å, all at 6.52 Å and all of the Ti1–Ti1 pairs at 6.62 Å)", "energy_meV_per_magnetic_atom": -19.9}, {"order": "spins opposed in all of the Ti1–Ti2 pairs at 3.77 Å, none at 6.44 Å, none at 6.52 Å and all of the Ti1–Ti1 pairs at 6.62 Å", "energy_meV_per_magnetic_atom": -12.6}, {"order": "parallel spins", "energy_meV_per_magnetic_atom": 0}]}, "structure": {"cell": {"a": 3.802, "b": 6.575, "c": 12.144}, "sites": [["Ti", "2a", 0, -0.0752, -0.0024], ["Ti", "2a", 0, 0.5647, 0.5], ["Br", "2a", 0, 0.2641, 0.8715], ["Br", "2a", 0, 0.903, 0.626], ["Cl", "2a", 0, 0.2381, 0.3859], ["Cl", "2a", 0, 0.5974, 0.1117]], "relaxed_in": "r²SCAN+U+rVV10 (U = 1.4 eV on Ti)", "starting_structure": "a calculated one from the Open Quantum Materials Database"}, "ground_state": {"method": "r²SCAN+U+rVV10", "program": "dft", "energy_above_hull_meV_per_atom": 4}, "notes_on_the_results": {"notes": ["By their coarse meshes of k-points, the list's energies can be several meV off.", "The crystal's relaxation moved far from the starting structure.", "Spins are opposed in half of the Ti1–Ti2 pairs at 3.74 Å and in all of the Ti1–Ti1 pairs at 3.80 Å.", "This is the lowest state found from 24 collinear starts. The list's distances and energies, per Ti, are from rougher runs with fewer k-points, on the structure relaxed from parallel spins. With the two compared states relaxed and with the full k-points, this state lies 22 meV per Ti below parallel spins. The order that is lowest in the list ends 0.4 meV per Ti above this one. The list leaves out further states, from −19.9 up.", "The electrons with a U may settle in several states, and this is the lowest that a search found in this cell."]}}